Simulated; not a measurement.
{"formula": "CuCo2O4", "space_group": "R3m", "property": "band gap", "method": {"name": "HSE06, without phonons or spin–orbit coupling", "program": "dft", "known_error": "In our tests on 44 magnetic insulators of 3d metals, HSE06 missed the measured gap, mostly an edge of absorption, by 0.7 eV on average, and was usually too wide."}, "notes": ["Whether the gap is direct is judged in the zone of the magnetic cell, which is twice as large as the crystal's primitive cell and folds its bands.", "HSE06 can hold up moments and open a false gap in a compound that is really a metal, as many with one d electron or a mixed valence are.", "The remaining notes are on the crystal's structure and ground state.", "r²SCAN binds monovalent Cu in oxides too weakly against divalent Cu and the metal, by about 0.1 eV for each Cu atom in our test against measurement. So it makes Cu₂O unstable against CuO and Cu, though the real one is stable.", "r²SCAN+U can choose the wrong magnetic order, or give one to a crystal that really has none."], "caution": "Some of these results are doubtful; see the notes after them.", "values": {"band_gap_eV": 1.98, "gap_type": "indirect", "least_direct_gap_eV": 2.05, "sizes_of_the_largest_moments_within_atomic_spheres_μB": {"Co": 2.45, "Cu": 1.06, "O": 0.14}}, "measured": ["Measured on CuCo2O4 (spinel, Fd-3m): optical gap 1.38 eV (powder, direct transition, 32 nm crystallites, diffuse reflectance)."], "structure": {"cell": {"a": 5.699, "c": 14.201}, "sites": [["Cu", "3a", 0, 0, 0], ["Cu", "3a", 0, 0, 0.3762], ["Co", "3a", 0, 0, 0.6261], ["Co", "9b", 0.167, 0.833, 0.8335], ["O", "3a", 0, 0, 0.2363], ["O", "3a", 0, 0, 0.7639], ["O", "9b", 0.1509, 0.8491, 0.0906], ["O", "9b", 0.1823, 0.8177, 0.576]], "relaxed_in": "r²SCAN+U (U = 2.3 eV on Co)", "starting_structure": "a calculated one from the Alexandria database"}, "ground_state": {"method": "r²SCAN+U", "program": "dft", "energy_above_hull_meV_per_atom": 23, "band_gap_eV": 0.0, "magnetic_order": "antiferromagnetic"}, "notes_on_the_results": {"notes": ["Those differ slightly, which adds to the error of any difference between the runs, and can by itself fail a check.", "HSE06's state is the lower of two that were found with the d or f orbitals filled differently, by 44 meV per atom.", "The structure was relaxed as a metal's, since r²SCAN+U leaves it no gap.", "The remaining notes are on the crystal's structure and ground state.", "One compound that might be among its lowest competing phases, Cu₅Co₁₉O₃₂ (structure by analogy, space group R3m, with 56 atoms in its primitive cell), went uncalculated, so the energy above the hull may be too low.", "The Cu ions lie on a symmetry axis and, by a rough count from the net moment, may have their d level partly filled. Uniform strains that split it led to no clearly lower state, but no run started from a Jahn–Teller distortion that alternates from ion to ion. So r²SCAN+U could have missed a gap that needs such a distortion, or an order of the orbitals or charges.", "The crystal comes out as a metal with its U, which suits insulators: a U favours moments, and an order of charges or orbitals that would open a gap can be missed."]}, "run_times": {"this_property": ["HSE06 single point with band energies (28 atoms, 64 k-points, bands at 5 k-points, spin-polarised): 10 min on 32 vCPUs (AMD EPYC).", "PBEsol+U single point, 5 runs (28 atoms, 16 k-points, spin-polarised): 13 to 29 s each on 4 vCPUs (AMD EPYC), summing to 1.8 min.", "PBEsol+U search for the lowest filling of the orbitals (28 atoms, 16 k-points, spin-polarised, light settings): 8.6 min on 4 vCPUs (AMD EPYC).", "PBEsol+U single point (28 atoms, 16 k-points, spin-polarised): 2.9 min on 16 vCPUs (AMD EPYC).", "HSE06 single point with band energies, 2 runs (28 atoms, 64 k-points, spin-polarised): 2.4 min (bands at 5 k-points) and 2.6 min (bands at 9 k-points) on 32 vCPUs (AMD EPYC).", "Together these used 9.6 vCPU-hours."]}}